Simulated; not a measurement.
{"formula": "V5Fe6Al", "space_group": "Immm", "property": "electric field gradients and quadrupole couplings", "method": {"name": "r²SCAN", "program": "dft", "known_error": "In our tests on 74 crystals, none a known magnet or with a U, 83 quadrupole couplings lay typically 10% from the measured ones, but small ones can be far off, and in four salts with nearly degenerate d orbitals Fe's Mössbauer splittings were mostly 1.6 to 3 times too large."}, "notes": ["The gradients are for atoms at rest. Vzz is the tensor's principal value of largest size. A coupling is the size of eQVzz/h, for the isotope's tabulated quadrupole moment Q (Stone, IAEA, INDC(NDS)-0833, 2021). A site's number counts its element's sites in the structure's order.", "The gradients are those of the magnetic state, whose order, uneven filling of the orbitals or slight distortion can give a site a gradient or an asymmetry that the structure's symmetry forbids. Where it makes a site's atoms differ, the largest is given. An NQR line leaves out the hyperfine field of that order, which would split it.", "The remaining notes are on the crystal's structure and ground state.", "r²SCAN puts the magnetic metals Cr, Fe and Co too low in energy beside many of their compounds, so one that has been made can seem unstable, most of all where that element is among its competing phases.", "r²SCAN can give a metal moments that are too large, or that the real one lacks, and can choose the wrong order."], "caution": "Some of these results are doubtful; see the notes after them.", "values": {"sites": {"V1": {"Vzz_1e21_V_per_m2": -1.72, "asymmetry": 0.83, "isotope": "51V", "quadrupole_coupling_size_MHz": 2.17, "highest_NQR_line_MHz": 0.431}, "V2": {"Vzz_1e21_V_per_m2": 0.92, "asymmetry": 0.59, "isotope": "51V", "quadrupole_coupling_size_MHz": 1.16, "highest_NQR_line_MHz": 0.239}, "V3": {"Vzz_1e21_V_per_m2": -0.15, "asymmetry": 0.57, "isotope": "51V", "quadrupole_coupling_size_MHz": 0.192, "highest_NQR_line_MHz": 0.04}, "Fe1": {"Vzz_1e21_V_per_m2": -0.21, "asymmetry": 0.71}, "Fe2": {"Vzz_1e21_V_per_m2": -1.2, "asymmetry": 0.09}, "Al": {"Vzz_1e21_V_per_m2": 0.29, "asymmetry": 0.9, "Vzz_axis": "along b", "isotope": "27Al", "quadrupole_coupling_size_MHz": 1.03, "highest_NQR_line_MHz": 0.278}}}, "structure": {"cell": {"a": 4.149, "b": 5.857, "c": 12.375}, "sites": [["V", "2a", 0, 0, 0], ["V", "4i", 0, 0, 0.3372], ["V", "4j", 0.5, 0, 0.1676], ["Fe", "4h", 0, 0.2596, 0.5], ["Fe", "8l", 0, 0.2452, 0.1704], ["Al", "2d", 0.5, 0, 0.5]], "relaxed_in": "r²SCAN", "starting_structure": "a calculated one from the Alexandria database"}, "ground_state": {"method": "r²SCAN", "program": "dft", "energy_above_hull_meV_per_atom": 71, "magnetic_order": "ferrimagnetic"}, "notes_on_the_results": {"notes": ["By Löwdin's projections, Al's p orbital along the axis of Vzz holds 0.98 electrons, and the two across it 1.01 each on average. These counts move charge from anions to cations, so they compare only between sites with like neighbours, and to about 0.03 electron. In our tests an imbalance of under 0.2 electron followed the gradient poorly.", "At V1, V2, V3, Fe1 and Fe2, a coarser mesh of k-points may change the gradient by up to a quarter, or by 0.04 × 10²¹ V/m² where it is small.", "Where the asymmetry is near 1, Vzz's sign and axis say little."]}, "run_times": {"this_property": ["r²SCAN single point with electric field gradients, 2 runs (12 atoms, spin-polarised): 45 s (576 k-points) and 1.7 min (1,280 k-points) on 16 vCPUs (AMD EPYC).", "r²SCAN single point (12 atoms, 576 k-points, spin-polarised): 55 s on 16 vCPUs (AMD EPYC).", "Together these used 53 vCPU-minutes."]}}